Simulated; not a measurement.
{"formula": "LiAlP4O12", "space_group": "Pbcn", "property": "relaxed structure and formation energy", "method": {"name": "r²SCAN", "program": "dft", "known_error": "On oxides and halides in our tests, it missed measured formation enthalpies by 0.07 eV per atom and volumes by 1% on average. Its competing phases and elements may have used any of our builds. Put on one zero, their energies agreed within 0.13 meV per atom in nine of ten, but about one magnetic run in fifty ended in another state."}, "notes": ["A learned potential took the relaxation's first steps, and DFT finished it. No distortion of lower symmetry was looked for, except any that an order of spins or orbitals brings, so the crystal may be unstable against one.", "The hull is built from a list of measured and predicted phases of these elements, in the same method. Most of those were relaxed by a learned potential and then loosely by DFT, which in a few left the potential's cell as it was.", "A label such as P1 counts that element's sites, in the structure's order.", "The formation energy is relative to bcc Li, fcc Al, black P (measured enthalpies usually start from red P or else from white P, which lies higher) and O₂ molecules.", "Our list of phases has no other structure of this formula, so none was compared.", "The gap in r²SCAN is typically 20 to 30% too narrow, by our tests."], "structure": {"cell": {"a": 12.454, "b": 8.256, "c": 8.942}, "sites": [["Li", "4c", 0, 0.0071, 0.25], ["Al", "4c", 0, 0.3673, 0.25], ["P", "8d", 0.1387, 0.1814, 0.0058], ["P", "8d", 0.1482, 0.4645, 0.5111], ["O", "8d", 0.0625, 0.1986, 0.1358], ["O", "8d", 0.067, 0.4729, 0.6336], ["O", "8d", 0.1041, 0.0906, 0.8735], ["O", "8d", 0.1203, 0.3659, 0.3772], ["O", "8d", 0.1802, 0.3577, 0.9592], ["O", "8d", 0.2442, 0.1042, 0.0802]], "relaxed_in": "r²SCAN", "before_relaxation": {"source": "a calculated one from the Materials Project", "space_group": "Pbcn", "cell": {"a": 12.585, "b": 8.362, "c": 9.053}, "sites": [["Li", "4c", 0, 0.0059, 0.25], ["Al", "4c", 0, 0.368, 0.25], ["P", "8d", 0.139, 0.1829, 0.0064], ["P", "8d", 0.1481, 0.4644, 0.5119], ["O", "8d", 0.0634, 0.1991, 0.1367], ["O", "8d", 0.068, 0.4732, 0.6349], ["O", "8d", 0.1042, 0.0934, 0.8744], ["O", "8d", 0.1191, 0.3668, 0.3786], ["O", "8d", 0.1808, 0.3586, 0.9605], ["O", "8d", 0.2446, 0.1055, 0.0798]]}}, "values": {"formation_energy_eV_per_atom": -2.526, "energy_above_hull_meV_per_atom": 1, "cohesive_energy_eV_per_atom": 5.46, "band_gap_eV": 6.72, "gap_is_direct": true, "least_direct_gap_eV": 6.72, "density_g_per_cm3": 2.53, "volume_Å3_per_atom": 12.77, "magnetic_order": "none", "dimensions_of_bonding": 3, "is_polar": false, "nearest_neighbours_Å": {"P–O": 1.47, "Al–O": 1.88, "Li–O": 1.88}, "neighbours": {"Li": "4 O (2 at 1.88 and 2 at 2.04 Å) [LiO₄, with angles of 78, 108, 111 and 129°]", "Al": "6 O (4 at 1.88 and 2 at 1.89 Å) [AlO₆ octahedron, angles 85 to 92°]", "P1 and P2": "4 O at 1.47 to 1.61 Å", "O1": "1 P at 1.51 Å, 1 Al at 1.89 Å and 1 Li at 2.04 Å", "O2 and O4": "1 P at 1.49 Å and 1 Al at 1.88 Å (P–O–Al 132 to 138°)", "O3": "1 P at 1.47 Å and 1 Li at 1.88 Å", "O5 and O6": "2 P at 1.58 to 1.61 Å (132 to 133° apart)"}, "shortest_distances_of_other_pairs_Å": {"Li–Al": 2.97}, "lowest_mixture_of_other_formulas": [{"formula": "AlP3O9", "space_group": "P2_1/c", "share_of_atoms": 0.722, "formation_energy_eV_per_atom": -2.554, "structure_is_from": "the Materials Project"}, {"formula": "LiPO3", "space_group": "P2/c", "share_of_atoms": 0.278, "formation_energy_eV_per_atom": -2.458}], "energy_above_that_mixture_meV_per_atom": 1}, "measured": ["Measured: density 2.541 g/cm³ (orthorhombic, single crystal, calculated from X-ray cell)."], "notes_on_the_results": {"notes": ["Through its 4 O, Li shares an edge with 1 Al, and corners with 4 P. Through its 6 O, Al shares an edge with 1 Li, and corners with 6 P. Through its 4 O, P1 shares corners with 2 Li, 1 Al and 2 P (P–O–P 132 to 133°). Through its 4 O, P2 shares corners with 2 Al and 2 P (P–O–P 132 to 133°).", "The relaxed crystal is itself among the listed phases, one from the Materials Project, and the Materials Project or the COD lists a sample in its space group.", "No moments survive from a start with parallel spins.", "The band gap is direct, at Γ."]}, "run_times": {"relaxation_and_ground_state": ["The learned potential PET-MAD, first guess at the structure, which DFT may not use (72 atoms): 16 s on 4 vCPUs (Intel Xeon).", "r²SCAN single point, 2 runs (72 atoms): 23 s (54 k-points) and 24 s (18 k-points, spin-polarised) on 16 vCPUs (AMD EPYC).", "r²SCAN relaxation (72 atoms, 18 k-points, 6 steps): 27 s on 16 vCPUs (AMD EPYC).", "r²SCAN single point with band energies, 2 runs (72 atoms, 18 k-points): 17 s (bands at 4 k-points) and 38 s (bands at 47 k-points) on 16 vCPUs (AMD EPYC).", "Together these used 35 vCPU-minutes."]}}